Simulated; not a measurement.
{"formula": "Ni15Zn4Ga", "space_group": "P4/mmm", "property": "orbital make-up of the electronic states", "method": {"name": "r²SCAN, with Löwdin's projections of the states", "program": "our DFT code", "known_error": "In our tests on 61 crystals, our DFT code and VASP agreed within 0.05 eV on a centre and 1 point on a share nine times in ten, but another choice of orbitals often changes a share by 10 to 60% of itself, and typically moves a centre by 0.1 eV, or by 0.3 for an early metal's d and 0.7 for a metal's p."}, "notes": ["Our DFT code projects the states on free atoms' orbitals, made orthogonal by Löwdin's method, and our own script averages over energy, so counts and shares are approximate.", "A shell's centre is the mean energy of the middle 80% of its filled states, over all its element's atoms, and its marks are the means around their 10% and 90% points. Its count includes its share of the bonds, so a formally empty shell has one too.", "In our tests against measurement (in arXiv:1505.05245 and arXiv:2007.11150), r²SCAN put the d states of Zn and Cd 1.6 to 3.2 eV too high.", "Energies are from the Fermi level, and states are counted down to −12 eV, or −17 for Zn 3d, Ga 4s and Ga 4p. A shell may have gaps between its marks, so its centre is a mean and needn't be a level. Weight in a distant band can pull a mark far out, and the centre too.", "Densities of states are of both spins, and are converged to about 5%, except beside narrow peaks and in dips. Those at the Fermi level are averaged over about 0.1 eV, so beside a steep edge they take in its tail.", "The rest of the states lies in shells that aren't named, such as most elements' outer s, or in no orbital, as between the atoms. Most metals' empty p shells aren't projected on, so their neighbours' counts and shares take in part of that weight.", "The remaining notes are on the crystal's structure and ground state.", "r²SCAN can give a metal moments that are too large, or that the real one lacks, and can choose the wrong order."], "structure": {"cell": {"a": 3.536, "c": 17.647}, "sites": [["Ni", "1a", 0, 0, 0], ["Ni", "2e", 0, 0.5, 0.5], ["Ni", "2g", 0, 0, 0.2001], ["Ni", "2g", 0, 0, 0.4001], ["Ni", "4i", 0, 0.5, 0.1], ["Ni", "4i", 0, 0.5, 0.3002], ["Zn", "2h", 0.5, 0.5, 0.2004], ["Zn", "2h", 0.5, 0.5, 0.4001], ["Ga", "1c", 0.5, 0.5, 0]], "relaxed_in": "r²SCAN", "starting_structure": "a calculated one from the Alexandria database"}, "values": {"filled_shells": {"Ni 3d": {"electrons_per_atom": 8.9, "centre_eV": -1.89, "lower_mark_eV": -3.7, "upper_mark_eV": -0.6}, "Zn 3d": {"electrons_per_atom": 10.0, "centre_eV": -7.26, "lower_mark_eV": -7.5, "upper_mark_eV": -6.5}, "Ga 4s": {"electrons_per_atom": 1.3, "centre_eV": -7.56, "lower_mark_eV": -9.9, "upper_mark_eV": -2.5}, "Ga 4p": {"electrons_per_atom": 2.6, "centre_eV": -4.35, "lower_mark_eV": -7.5, "upper_mark_eV": -1.8}}, "states_at_the_fermi_level_per_eV_per_atom": 0.63, "mean_states_per_eV_per_atom_in_ranges_from_the_fermi_level": {"−1.5 to 0 eV": 2.04, "−0.3 to 0 eV": 0.74, "0 to 0.3 eV": 0.63, "0 to 1.5 eV": 0.44}, "shares_at_the_fermi_level_percent": {"Ni 3d": 78, "Ga 4s": 1, "Ga 4p": 1, "Zn 3d": 1, "the rest": 19}, "states_at_the_fermi_level_per_eV_per_atom_of_its_element": {"Ni 3d": 0.65, "Zn 3d": 0.023, "Ga 4s": 0.15, "Ga 4p": 0.14}}, "ground_state": {"method": "r²SCAN", "program": "our DFT code", "energy_above_hull_meV_per_atom": 18, "magnetic_order": "ferromagnetic"}, "notes_on_the_results": {"notes": ["Within 1.5 eV of the Fermi level the density of states, per eV and atom and averaged over about 0.1 eV, is highest (2.88) at −1.30 eV. It stays above half of that from −1.78 to −0.43 eV, which reaches beyond those 1.5 eV. Within 1.5 eV of the Fermi level it is lowest (0.23) at +1.25 eV."]}, "run_times": {"this_property": ["Our DFT code, r²SCAN single point with density of states (20 atoms, 300 k-points, 1,444-point k-mesh for the density of states, spin-polarised): 3.5 min on 16 vCPUs (Intel Xeon)."]}}